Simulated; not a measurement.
{"material": "TaPd₃ on Ge(111)", "family": "metallic compounds on silicon and germanium", "design": {"semiconductor": "Ge", "face": "(111)", "contact": "TaPd3"}, "name": "TaPd₃ on Ge(111)", "semiconductor": "Ge", "semiconductor_face": "(111)", "contact": "TaPd3", "contact_structure": "relaxed from COD 1523443", "contact_space_group": "I4/mmm", "spin": "none, so any magnetic order is left out", "terminating_element": null, "segregated_element": null, "method": "Periodic cells of alternating semiconductor and contact, each with two interfaces and its own orientation of the contact, which takes the strain. The learned potential PET-MAD chose each cell's endings and arrangement. Our DFT code then relaxed all but the semiconductor's middle in r²SCAN (PAW, 480 eV). A barrier joins r²SCAN's Fermi level to the bulk's HSE06 band edges through the electrostatic potential in that middle, with spin–orbit coupling in the valence edge. It and the interface energy are means of the cell's two interfaces. The interface energy is against the bulk semiconductor and the strained contact, whose strain energy is the learned potential's, at the chemical potentials given, and against the pure element for any added atoms. A relaxation has settled once its forces are under 0.12 eV/Å and the next step promises under 0.03 eV, or once they are under 0.35 eV/Å and two steps have gained under 0.03 eV.", "check_against_measurements": {"summary": "This method failed its comparison with measurements on such contacts. Against published barriers of 12 compound contacts on Si and Ge, half of them sputtered nitrides and most with one reading, it was 0.30 eV off (root mean square). The difference between two contacts was 0.36 eV off, which is worse than the 0.26 eV of predicting none, and had the right sign in only 7 of 18 pairs that differ by 0.2 eV or more. Three of the nitrides, including the worst miss, had an amorphous layer at the interface, which the calculation lacks, but it fails without them too. SiGe and interface energies are unchecked. So these values are this method's, and aren't known to be a real contact's.", "properties": {}}, "known_limit": "In the comparison with measurements, six of the seven contacts on Ge whose electron barriers were calculated under 0.35 eV measure 0.49 to 0.60 eV. So a low calculated electron barrier on Ge, or a high one for holes, is probably not a real contact's.", "notes": ["every interface is clean and at 0 K; the search lets the outer 3 to 4 Å of each crystal mix, which for a reactive metal can take up most or all of the contact, as that may be only 11 Å thick", "the search is short and can miss the lowest arrangement, and the barriers have no image lowering or band bending", "the k-mesh is shifted to leave out the zone's centre, so states at a band's very edge aren't sampled; a negative barrier means that the Fermi level lies in the band, and its size is rough", "VASP supplied the band edges' small steps from the k-mesh to the true extrema, and the spin–orbit shift"], "caution": "Some of these results are doubtful; see the notes after them.", "electron_barrier_eV": 0.65, "hole_barrier_eV": 0.01, "hse06_band_gap_eV": 0.65, "interface_energy_J_per_m2": 0.38, "values_are": "means over the cells", "cells_without_a_result": 0, "barrier_standard_error_eV": 0.07, "barrier_standard_error_is": "from the 0.14 eV by which such a contact's cells usually scatter", "chemical_potentials_against_the_elements_eV": {"Ge": 0.0, "Ta": -0.98, "Pd": -0.33}, "cells": [{"contact_face": "(103)", "contact_strains_percent": [3.0, -1.8], "area_angstrom2": 111.6, "formula": "Ge111Pd75Ta20", "electron_barrier_eV": 0.57, "hole_barrier_eV": 0.08, "interface_energy_J_per_m2": 0.41, "depth_of_the_deepest_atom_whose_bonding_differs_from_the_bulks_angstrom": 4.1, "k_mesh": [4, 2, 1], "largest_force_eV_per_angstrom": 0.053, "relaxation_settled": true, "thickest_mixed_layer_angstrom": 1.2, "contact_atoms": 95, "contact_atoms_over_3.6_angstrom_from_the_semiconductors": 51, "structure_from_the_learned_potential": {"lattice_angstrom": [[8.027, 0.0, 0.0], [0.0, 13.902, 0.0], [-1.024, 4.947, 35.571]], "species": ["Pd", "Pd", "Pd", "Pd", "Pd", "Pd", "Pd", "Pd", "Ta", "Ta", "Ta", "Ta", "Pd", "Pd", "Pd", "Pd", "Pd", "Pd", "Pd", "Pd", "Pd", "Pd", "Pd", "Pd", "Ge", "Ge", "Ge", "Ge", "Ge", "Ge", "Ge", "Ge", "Pd", "Pd", "Ge", "Ge", "Ge", "Ge", "Ge", "Ge", "Ge", "Ge", "Ge", "Ge", "Ge", "Ge", "Ge", "Ge", "Ge", "Ge", "Ge", "Ge", "Ge", "Ge", "Ge", "Ge", "Ge", "Ge", "Ge", "Ge", "Ge", "Ge", "Ge", "Ge", "Ge", "Ge", "Ge", "Ge", "Ge", "Ge", "Ge", "Ge", "Ge", "Ge", "Ge", "Ge", "Ge", "Ge", "Ge", "Ge", "Ge", "Ge", "Ge", "Ge", "Ge", "Ge", "Ge", "Ge", "Ge", "Ge", "Ge", "Ge", "Ge", "Ge", "Ge", "Ge", "Ge", "Ge", "Ge", "Ge", "Ge", "Ge", "Ge", "Ge", "Ge", "Ge", "Ge", "Ge", "Ge", "Ge", "Ge", "Ge", "Ge", "Ge", "Ge", "Ge", "Ge", "Ge", "Ge", "Ge", "Ge", "Ge", "Ge", "Ge", "Ge", "Ge", "Ge", "Ge", "Ge", "Ge", "Pd", "Ge", "Ge", "Ge", "Pd", "Pd", "Ge", "Ge", "Ge", "Ge", "Pd", "Pd", "Pd", "Pd", "Pd", "Pd", "Pd", "Pd", "Pd", "Pd", "Ta", "Ta", "Ta", "Ta", "Pd", "Pd", "Pd", "Pd", "Pd", "Pd", "Pd", "Pd", "Pd", "Pd", "Pd", "Pd", "Ta", "Ta", "Ta", "Ta", "Pd", "Pd", "Pd", "Pd", "Pd", "Pd", "Pd", "Pd", "Pd", "Pd", "Pd", "Pd", "Ta", "Ta", "Ta", "Ta", "Pd", "Pd", "Pd", "Pd", "Pd", "Pd", "Pd", "Pd", "Pd", "Pd", "Pd", "Pd", "Ta", "Ta", "Ta", "Ta", "Pd", "Pd", "Pd", "Pd"], "cartesian_positions_angstrom": [[3.107, 8.709, -14.708], [0.956, 1.75, -14.74], [5.038, 1.746, -14.731], [7.054, 8.702, -14.699], [5.0, 12.936, -14.218], [7.097, 5.982, -14.182], [3.108, 5.997, -14.147], [0.958, 12.947, -14.16], [1.036, 10.297, -13.655], [3.03, 3.339, -13.668], [7.026, 3.318, -13.673], [5.064, 10.278, -13.657], [1.109, 7.62, -13.244], [2.963, 0.666, -13.283], [6.948, 0.633, -13.093], [5.148, 7.588, -13.06], [7.018, 11.802, -12.285], [5.062, 4.847, -12.288], [1.209, 4.879, -12.227], [2.85, 11.838, -12.225], [3.191, 9.122, -11.973], [0.878, 2.16, -12.0], [4.91, 2.157, -11.985], [7.191, 9.113, -11.959], [4.93, 13.477, -11.765], [7.167, 6.531, -11.725], [3.248, 6.61, -11.553], [0.812, 13.559, -11.552], [5.239, 10.395, -10.994], [6.856, 3.445, -11.008], [1.228, 10.195, -10.909], [2.835, 3.228, -10.919], [1.129, 7.515, -10.519], [2.953, 0.557, -10.56], [0.108, 13.88, -8.892], [3.905, 6.927, -8.888], [5.859, 10.427, -8.588], [6.192, 3.472, -8.604], [1.833, 10.432, -8.522], [7.93, 6.955, -8.518], [2.189, 3.476, -8.538], [4.107, 13.913, -8.516], [2.041, 1.129, -7.803], [1.971, 8.082, -7.802], [5.868, 8.084, -7.828], [6.172, 1.132, -7.828], [4.152, 4.692, -7.802], [7.894, 11.651, -7.798], [0.128, 4.643, -7.775], [3.892, 11.601, -7.773], [6.02, 8.11, -5.325], [2.007, 8.11, -5.325], [8.027, 11.585, -5.325], [6.02, 1.158, -5.325], [4.013, 11.585, -5.325], [2.007, 1.158, -5.325], [8.027, 4.634, -5.325], [4.013, 4.634, -5.325], [0.0, 9.268, -4.506], [4.013, 9.268, -4.506], [2.007, 12.744, -4.506], [0.0, 2.317, -4.506], [6.02, 12.744, -4.506], [4.013, 2.317, -4.506], [2.007, 5.793, -4.506], [6.02, 5.793, -4.506], [8.027, 9.268, -2.048], [4.013, 9.268, -2.048], [2.007, 12.744, -2.048], [8.027, 2.317, -2.048], [6.02, 12.744, -2.048], [4.013, 2.317, -2.048], [2.007, 5.793, -2.048], [6.02, 5.793, -2.048], [2.007, 10.427, -1.229], [6.02, 10.427, -1.229], [4.013, 13.902, -1.229], [2.007, 3.476, -1.229], [0.0, 13.902, -1.229], [6.02, 3.476, -1.229], [4.013, 6.951, -1.229], [0.0, 6.951, -1.229], [2.007, 10.427, 1.229], [6.02, 10.427, 1.229], [4.013, 13.902, 1.229], [2.007, 3.476, 1.229], [8.027, 13.902, 1.229], [6.02, 3.476, 1.229], [4.013, 6.951, 1.229], [8.027, 6.951, 1.229], [4.013, 11.585, 2.048], [0.0, 11.585, 2.048], [6.02, 1.158, 2.048], [4.013, 4.634, 2.048], [2.007, 1.158, 2.048], [0.0, 4.634, 2.048], [6.02, 8.11, 2.048], [2.007, 8.11, 2.048], [4.013, 11.585, 4.506], [8.027, 11.585, 4.506], [6.02, 1.158, 4.506], [4.013, 4.634, 4.506], [2.007, 1.158, 4.506], [8.027, 4.634, 4.506], [6.02, 8.11, 4.506], [2.007, 8.11, 4.506], [6.02, 12.744, 5.325], [2.007, 12.744, 5.325], [0.0, 2.317, 5.325], [6.02, 5.793, 5.325], [4.013, 2.317, 5.325], [2.007, 5.793, 5.325], [0.0, 9.268, 5.325], [4.013, 9.268, 5.325], [4.008, 9.226, 7.686], [8.022, 9.222, 7.687], [2.007, 12.766, 7.822], [6.013, 12.767, 7.822], [4.006, 2.335, 7.811], [6.007, 5.854, 7.863], [2.012, 5.857, 7.862], [-0.005, 2.343, 7.91], [6.013, 10.383, 8.4], [2.002, 10.383, 8.402], [4.01, -0.014, 8.748], [-0.004, 13.85, 8.772], [8.022, 7.032, 8.785], [4.01, 7.049, 8.801], [2.058, 3.549, 8.824], [5.957, 3.544, 8.827], [4.02, 2.138, 10.472], [6.02, 9.589, 10.671], [2.017, 9.586, 10.672], [0.007, 2.382, 10.68], [0.004, 7.891, 11.207], [4.018, 7.915, 11.237], [2.013, 6.334, 11.307], [6.021, 6.332, 11.304], [0.006, 13.196, 11.312], [4.02, 13.444, 11.329], [1.952, 3.851, 11.37], [6.086, 3.848, 11.374], [4.019, 10.747, 11.685], [0.007, 10.688, 11.708], [1.898, 1.196, 12.031], [6.135, 1.193, 12.03], [2.024, 12.339, 12.659], [6.015, 12.337, 12.66], [4.018, 5.362, 12.67], [0.003, 5.395, 12.702], [4.015, 2.678, 13.077], [2.037, 9.662, 13.315], [6.002, 9.66, 13.312], [0.004, 2.728, 13.359], [2.023, 7.026, 13.705], [6.017, 7.028, 13.701], [0.007, 0.031, 13.803], [4.02, 0.054, 13.798], [6.006, 4.283, 14.196], [2.026, 4.281, 14.188], [0.006, 11.244, 14.325], [4.019, 11.262, 14.336], [6.019, 1.588, 14.86], [0.007, 8.521, 14.81], [2.018, 1.589, 14.866], [4.018, 8.523, 14.824], [-0.002, 5.851, 15.362], [2.005, 12.813, 15.417], [4.016, 5.841, 15.371], [6.034, 12.814, 15.419], [0.002, 3.175, 15.945], [2.017, 10.11, 15.968], [4.018, 3.174, 15.87], [6.03, 10.109, 15.962], [0.006, 0.472, 16.492], [2.005, 7.404, 16.452], [4.02, 0.464, 16.49], [6.024, 7.403, 16.444], [6.018, 4.706, 17.005], [0.014, 11.661, 17.053], [2.007, 4.705, 16.98], [4.026, 11.658, 17.079], [0.008, 8.97, 17.584], [2.016, 2.027, 17.59], [4.019, 8.967, 17.577], [6.01, 2.025, 17.578], [-0.002, 6.284, 18.071], [2.02, 13.245, 18.11], [4.012, 6.286, 18.077], [6.036, 13.245, 18.114], [-0.01, 3.586, 18.684], [2.022, 10.536, 18.705], [4.003, 3.583, 18.636], [6.041, 10.536, 18.686], [6.021, 7.834, 19.195], [0.014, 0.882, 19.239], [2.005, 7.826, 19.214], [4.024, 0.89, 19.225], [0.034, 12.087, 19.732], [1.98, 5.131, 19.688], [4.042, 12.091, 19.786], [6.003, 5.135, 19.749], [0.029, 9.417, 20.34], [1.991, 2.473, 20.338], [4.034, 9.407, 20.317], [6.011, 2.46, 20.316]]}, "structure_relaxed_in_r2scan": {"lattice_angstrom": [[8.027, 0.0, 0.0], [0.0, 13.902, 0.0], [-1.02, 4.916, 35.524]], "species": ["Pd", "Pd", "Pd", "Pd", "Pd", "Pd", "Pd", "Pd", "Ta", "Ta", "Ta", "Ta", "Pd", "Pd", "Pd", "Pd", "Pd", "Pd", "Pd", "Pd", "Pd", "Pd", "Pd", "Pd", "Ge", "Ge", "Ge", "Ge", "Ge", "Ge", "Ge", "Ge", "Pd", "Pd", "Ge", "Ge", "Ge", "Ge", "Ge", "Ge", "Ge", "Ge", "Ge", "Ge", "Ge", "Ge", "Ge", "Ge", "Ge", "Ge", "Ge", "Ge", "Ge", "Ge", "Ge", "Ge", "Ge", "Ge", "Ge", "Ge", "Ge", "Ge", "Ge", "Ge", "Ge", "Ge", "Ge", "Ge", "Ge", "Ge", "Ge", "Ge", "Ge", "Ge", "Ge", "Ge", "Ge", "Ge", "Ge", "Ge", "Ge", "Ge", "Ge", "Ge", "Ge", "Ge", "Ge", "Ge", "Ge", "Ge", "Ge", "Ge", "Ge", "Ge", "Ge", "Ge", "Ge", "Ge", "Ge", "Ge", "Ge", "Ge", "Ge", "Ge", "Ge", "Ge", "Ge", "Ge", "Ge", "Ge", "Ge", "Ge", "Ge", "Ge", "Ge", "Ge", "Ge", "Ge", "Ge", "Ge", "Ge", "Ge", "Ge", "Ge", "Ge", "Ge", "Ge", "Ge", "Ge", "Ge", "Pd", "Ge", "Ge", "Ge", "Pd", "Pd", "Ge", "Ge", "Ge", "Ge", "Pd", "Pd", "Pd", "Pd", "Pd", "Pd", "Pd", "Pd", "Pd", "Pd", "Ta", "Ta", "Ta", "Ta", "Pd", "Pd", "Pd", "Pd", "Pd", "Pd", "Pd", "Pd", "Pd", "Pd", "Pd", "Pd", "Ta", "Ta", "Ta", "Ta", "Pd", "Pd", "Pd", "Pd", "Pd", "Pd", "Pd", "Pd", "Pd", "Pd", "Pd", "Pd", "Ta", "Ta", "Ta", "Ta", "Pd", "Pd", "Pd", "Pd", "Pd", "Pd", "Pd", "Pd", "Pd", "Pd", "Pd", "Pd", "Ta", "Ta", "Ta", "Ta", "Pd", "Pd", "Pd", "Pd"], "cartesian_positions_angstrom": [[3.099, 8.723, -14.684], [0.957, 1.764, -14.718], [5.038, 1.763, -14.706], [7.046, 8.72, -14.671], [4.983, 12.966, -14.146], [7.103, 6.016, -14.118], [3.109, 6.033, -14.082], [0.949, 12.983, -14.103], [1.04, 10.327, -13.642], [3.019, 3.37, -13.653], [7.03, 3.342, -13.664], [5.051, 10.301, -13.646], [1.101, 7.666, -13.185], [2.959, 0.712, -13.222], [6.943, 0.667, -13.043], [5.144, 7.624, -13.004], [7.001, 11.834, -12.27], [5.082, 4.88, -12.275], [1.217, 4.904, -12.195], [2.842, 11.859, -12.199], [3.195, 9.145, -11.939], [0.858, 2.187, -11.966], [4.908, 2.191, -11.958], [7.182, 9.147, -11.93], [4.955, 13.532, -11.687], [7.133, 6.576, -11.659], [3.247, 6.651, -11.495], [0.807, 13.605, -11.505], [5.235, 10.456, -10.991], [6.844, 3.499, -10.999], [1.231, 10.226, -10.907], [2.819, 3.254, -10.916], [1.103, 7.54, -10.494], [2.954, 0.588, -10.525], [0.102, 13.826, -8.88], [3.92, 6.871, -8.87], [5.872, 10.399, -8.6], [6.184, 3.442, -8.608], [1.839, 10.404, -8.531], [7.915, 6.907, -8.516], [2.188, 3.445, -8.543], [4.13, 13.863, -8.523], [2.041, 1.1, -7.821], [1.978, 8.055, -7.82], [5.873, 8.06, -7.844], [6.174, 1.105, -7.844], [4.155, 4.652, -7.793], [7.897, 11.614, -7.79], [0.121, 4.606, -7.776], [3.904, 11.564, -7.775], [6.02, 8.11, -5.325], [2.007, 8.11, -5.325], [8.027, 11.585, -5.325], [6.02, 1.158, -5.325], [4.013, 11.585, -5.325], [2.007, 1.158, -5.325], [8.027, 4.634, -5.325], [4.013, 4.634, -5.325], [0.0, 9.268, -4.506], [4.013, 9.268, -4.506], [2.007, 12.744, -4.506], [0.0, 2.317, -4.506], [6.02, 12.744, -4.506], [4.013, 2.317, -4.506], [2.007, 5.793, -4.506], [6.02, 5.793, -4.506], [8.027, 9.268, -2.048], [4.013, 9.268, -2.048], [2.007, 12.744, -2.048], [8.027, 2.317, -2.048], [6.02, 12.744, -2.048], [4.013, 2.317, -2.048], [2.007, 5.793, -2.048], [6.02, 5.793, -2.048], [2.007, 10.427, -1.229], [6.02, 10.427, -1.229], [4.013, 13.902, -1.229], [2.007, 3.476, -1.229], [0.0, 13.902, -1.229], [6.02, 3.476, -1.229], [4.013, 6.951, -1.229], [0.0, 6.951, -1.229], [2.007, 10.427, 1.229], [6.02, 10.427, 1.229], [4.013, 13.902, 1.229], [2.007, 3.476, 1.229], [8.027, 13.902, 1.229], [6.02, 3.476, 1.229], [4.013, 6.951, 1.229], [8.027, 6.951, 1.229], [4.013, 11.585, 2.048], [0.0, 11.585, 2.048], [6.02, 1.158, 2.048], [4.013, 4.634, 2.048], [2.007, 1.158, 2.048], [0.0, 4.634, 2.048], [6.02, 8.11, 2.048], [2.007, 8.11, 2.048], [4.013, 11.585, 4.506], [8.027, 11.585, 4.506], [6.02, 1.158, 4.506], [4.013, 4.634, 4.506], [2.007, 1.158, 4.506], [8.027, 4.634, 4.506], [6.02, 8.11, 4.506], [2.007, 8.11, 4.506], [6.02, 12.744, 5.325], [2.007, 12.744, 5.325], [0.0, 2.317, 5.325], [6.02, 5.793, 5.325], [4.013, 2.317, 5.325], [2.007, 5.793, 5.325], [0.0, 9.268, 5.325], [4.013, 9.268, 5.325], [4.011, 9.195, 7.697], [8.025, 9.2, 7.696], [2.015, 12.749, 7.838], [6.011, 12.749, 7.838], [4.01, 2.344, 7.827], [6.015, 5.83, 7.863], [2.008, 5.832, 7.862], [-0.003, 2.323, 7.918], [6.016, 10.368, 8.416], [2.007, 10.368, 8.417], [4.013, -0.024, 8.756], [-0.0, 13.834, 8.755], [8.025, 7.015, 8.802], [4.011, 7.014, 8.817], [2.051, 3.542, 8.831], [5.971, 3.54, 8.833], [4.019, 2.168, 10.455], [6.023, 9.582, 10.688], [2.009, 9.582, 10.69], [0.005, 2.344, 10.665], [0.004, 7.937, 11.231], [4.016, 7.945, 11.26], [2.009, 6.344, 11.299], [6.026, 6.344, 11.297], [0.002, 13.242, 11.293], [4.014, 13.442, 11.331], [1.955, 3.874, 11.376], [6.081, 3.874, 11.38], [4.016, 10.776, 11.622], [0.003, 10.731, 11.652], [1.91, 1.228, 12.037], [6.124, 1.226, 12.035], [2.023, 12.34, 12.632], [6.01, 12.34, 12.632], [4.018, 5.374, 12.645], [0.004, 5.402, 12.685], [4.018, 2.71, 13.072], [2.031, 9.689, 13.332], [6.007, 9.69, 13.327], [0.0, 2.723, 13.342], [2.019, 7.04, 13.696], [6.016, 7.043, 13.693], [0.004, 0.032, 13.768], [4.016, 0.067, 13.774], [5.998, 4.304, 14.198], [2.037, 4.299, 14.191], [0.006, 11.271, 14.307], [4.019, 11.281, 14.312], [6.012, 1.61, 14.85], [0.006, 8.55, 14.8], [2.02, 1.611, 14.853], [4.018, 8.554, 14.811], [0.003, 5.866, 15.34], [2.007, 12.832, 15.406], [4.017, 5.863, 15.351], [6.032, 12.833, 15.41], [0.001, 3.186, 15.922], [2.012, 10.139, 15.96], [4.018, 3.178, 15.879], [6.026, 10.138, 15.954], [0.004, 0.479, 16.466], [2.01, 7.418, 16.43], [4.016, 0.471, 16.466], [6.029, 7.414, 16.425], [6.018, 4.713, 16.997], [0.009, 11.672, 17.046], [2.01, 4.714, 16.975], [4.022, 11.666, 17.072], [0.007, 8.975, 17.575], [2.018, 2.036, 17.578], [4.016, 8.972, 17.571], [6.016, 2.031, 17.572], [0.001, 6.279, 18.054], [2.014, 13.243, 18.098], [4.013, 6.281, 18.06], [6.029, 13.243, 18.103], [-0.005, 3.585, 18.687], [2.019, 10.535, 18.715], [4.008, 3.582, 18.648], [6.038, 10.532, 18.695], [6.022, 7.823, 19.184], [0.01, 0.877, 19.226], [2.005, 7.817, 19.202], [4.019, 0.883, 19.211], [0.024, 12.074, 19.732], [1.994, 5.119, 19.696], [4.037, 12.081, 19.773], [6.009, 5.125, 19.736], [0.029, 9.395, 20.333], [1.989, 2.453, 20.331], [4.034, 9.39, 20.308], [6.007, 2.444, 20.307]]}}, {"contact_face": "(103)", "contact_strains_percent": [3.0, -1.8], "area_angstrom2": 111.6, "formula": "Ge111Pd75Ta20", "electron_barrier_eV": 0.67, "hole_barrier_eV": -0.02, "interface_energy_J_per_m2": 0.39, "rough_electron_barriers_at_the_semiconductors_upper_and_lower_faces_from_the_field_in_its_middle_eV": [0.62, 0.72], "k_mesh": [4, 2, 1], "largest_force_eV_per_angstrom": 0.048, "relaxation_settled": true, "thickest_mixed_layer_angstrom": 1.1, "contact_atoms": 95, "contact_atoms_over_3.6_angstrom_from_the_semiconductors": 49, "structure_from_the_learned_potential": {"lattice_angstrom": [[8.027, 0.0, 0.0], [0.0, 13.902, 0.0], [-3.0, 5.405, 35.587]], "species": ["Pd", "Pd", "Pd", "Pd", "Pd", "Pd", "Pd", "Pd", "Ta", "Ta", "Ta", "Ta", "Pd", "Pd", "Pd", "Pd", "Pd", "Pd", "Pd", "Pd", "Pd", "Pd", "Ge", "Ge", "Ge", "Pd", "Ge", "Pd", "Ge", "Ge", "Ge", "Pd", "Ge", "Ge", "Ge", "Ge", "Ge", "Ge", "Ge", "Ge", "Ge", "Ge", "Ge", "Ge", "Ge", "Ge", "Ge", "Ge", "Ge", "Ge", "Ge", "Ge", "Ge", "Ge", "Ge", "Ge", "Ge", "Ge", "Ge", "Ge", "Ge", "Ge", "Ge", "Ge", "Ge", "Ge", "Ge", "Ge", "Ge", "Ge", "Ge", "Ge", "Ge", "Ge", "Ge", "Ge", "Ge", "Ge", "Ge", "Ge", "Ge", "Ge", "Ge", "Ge", "Ge", "Ge", "Ge", "Ge", "Ge", "Ge", "Ge", "Ge", "Ge", "Ge", "Ge", "Ge", "Ge", "Ge", "Ge", "Ge", "Ge", "Ge", "Ge", "Ge", "Ge", "Ge", "Ge", "Ge", "Ge", "Ge", "Ge", "Ge", "Ge", "Ge", "Ge", "Ge", "Ge", "Ge", "Ge", "Ge", "Ge", "Ge", "Ge", "Ge", "Ge", "Ge", "Ge", "Ge", "Pd", "Pd", "Ge", "Ge", "Ge", "Ge", "Ge", "Ge", "Ge", "Ge", "Pd", "Pd", "Pd", "Pd", "Pd", "Pd", "Pd", "Pd", "Pd", "Pd", "Pd", "Pd", "Ta", "Ta", "Ta", "Ta", "Pd", "Pd", "Pd", "Pd", "Pd", "Pd", "Pd", "Pd", "Pd", "Pd", "Pd", "Pd", "Ta", "Ta", "Ta", "Ta", "Pd", "Pd", "Pd", "Pd", "Pd", "Pd", "Pd", "Pd", "Pd", "Pd", "Pd", "Pd", "Ta", "Ta", "Ta", "Ta", "Pd", "Pd", "Pd", "Pd", "Pd", "Pd", "Pd", "Pd", "Pd", "Pd", "Pd", "Pd", "Ta", "Ta", "Ta", "Ta", "Pd", "Pd", "Pd", "Pd"], "cartesian_positions_angstrom": [[5.999, 7.852, -14.304], [1.991, 7.84, -14.31], [-0.029, 0.873, -14.171], [4.009, 0.875, -14.179], [6.005, 10.547, -13.771], [1.99, 10.53, -13.764], [-0.033, 3.618, -13.666], [4.012, 3.62, -13.66], [-0.042, 6.246, -13.295], [1.99, 13.22, -13.292], [4.022, 6.249, -13.301], [6.003, 13.173, -13.053], [1.99, 2.001, -12.692], [6.001, 1.945, -12.64], [-0.029, 8.923, -12.628], [4.011, 8.925, -12.625], [0.077, 11.686, -12.006], [3.899, 11.688, -12.007], [1.989, 7.275, -11.695], [6.003, 7.333, -11.659], [0.087, 0.43, -11.378], [3.891, 0.433, -11.379], [6.009, 10.044, -11.295], [1.993, 9.78, -11.287], [-0.019, 2.908, -11.261], [5.997, 4.498, -11.229], [3.989, 2.91, -11.256], [1.982, 4.484, -11.201], [4.0, 6.188, -10.674], [-0.021, 6.19, -10.67], [1.99, 12.798, -10.557], [6.001, 12.737, -10.467], [7.981, 0.052, -8.828], [4.069, 0.055, -8.831], [6.03, 3.605, -8.792], [2.017, 3.568, -8.779], [2.012, 10.483, -8.773], [6.024, 10.407, -8.72], [4.001, 6.885, -8.372], [0.017, 6.886, -8.368], [2.012, 1.205, -7.901], [6.025, 1.268, -7.871], [8.012, 11.623, -7.852], [4.037, 11.627, -7.854], [6.022, 8.118, -7.772], [2.009, 8.173, -7.774], [4.017, 4.556, -7.712], [0.016, 4.555, -7.712], [6.02, 8.11, -5.325], [2.007, 8.11, -5.325], [8.027, 11.585, -5.325], [6.02, 1.158, -5.325], [4.013, 11.585, -5.325], [2.007, 1.158, -5.325], [8.027, 4.634, -5.325], [4.013, 4.634, -5.325], [0.0, 9.268, -4.506], [4.013, 9.268, -4.506], [2.007, 12.744, -4.506], [0.0, 2.317, -4.506], [6.02, 12.744, -4.506], [4.013, 2.317, -4.506], [2.007, 5.793, -4.506], [6.02, 5.793, -4.506], [8.027, 9.268, -2.048], [4.013, 9.268, -2.048], [2.007, 12.744, -2.048], [8.027, 2.317, -2.048], [6.02, 12.744, -2.048], [4.013, 2.317, -2.048], [2.007, 5.793, -2.048], [6.02, 5.793, -2.048], [2.007, 10.427, -1.229], [6.02, 10.427, -1.229], [4.013, 13.902, -1.229], [2.007, 3.476, -1.229], [0.0, 13.902, -1.229], [6.02, 3.476, -1.229], [4.013, 6.951, -1.229], [0.0, 6.951, -1.229], [2.007, 10.427, 1.229], [6.02, 10.427, 1.229], [4.013, 13.902, 1.229], [2.007, 3.476, 1.229], [8.027, 13.902, 1.229], [6.02, 3.476, 1.229], [4.013, 6.951, 1.229], [8.027, 6.951, 1.229], [4.013, 11.585, 2.048], [0.0, 11.585, 2.048], [6.02, 1.158, 2.048], [4.013, 4.634, 2.048], [2.007, 1.158, 2.048], [0.0, 4.634, 2.048], [6.02, 8.11, 2.048], [2.007, 8.11, 2.048], [4.013, 11.585, 4.506], [8.027, 11.585, 4.506], [6.02, 1.158, 4.506], [4.013, 4.634, 4.506], [2.007, 1.158, 4.506], [8.027, 4.634, 4.506], [6.02, 8.11, 4.506], [2.007, 8.11, 4.506], [6.02, 12.744, 5.325], [2.007, 12.744, 5.325], [0.0, 2.317, 5.325], [6.02, 5.793, 5.325], [4.013, 2.317, 5.325], [2.007, 5.793, 5.325], [0.0, 9.268, 5.325], [4.013, 9.268, 5.325], [6.046, 5.818, 7.786], [1.973, 12.759, 7.787], [0.162, 2.272, 7.812], [7.858, 9.218, 7.814], [1.932, 5.844, 7.847], [6.088, 12.79, 7.844], [4.182, 2.327, 7.756], [3.841, 9.274, 7.757], [2.198, 3.504, 8.548], [5.822, 10.453, 8.556], [6.228, 3.498, 8.597], [3.99, 6.953, 8.543], [1.791, 10.441, 8.604], [4.03, 13.903, 8.527], [0.093, 13.905, 8.881], [7.925, 6.951, 8.891], [2.941, 0.48, 10.628], [5.076, 7.436, 10.648], [5.227, 10.1, 10.933], [2.787, 3.147, 10.922], [6.852, 3.513, 11.026], [1.159, 10.465, 11.035], [7.278, 6.559, 11.532], [0.735, -0.393, 11.512], [3.079, 6.553, 11.837], [4.935, -0.397, 11.815], [7.188, 9.061, 12.026], [0.82, 2.115, 11.999], [3.105, 9.132, 12.024], [4.904, 2.188, 12.001], [5.093, 4.89, 12.346], [2.928, 11.835, 12.342], [1.124, 4.802, 12.264], [6.893, 11.75, 12.262], [6.917, 0.605, 13.108], [1.095, 7.551, 13.14], [2.946, 0.69, 13.31], [5.064, 7.634, 13.34], [7.001, 3.319, 13.708], [1.015, 10.262, 13.719], [4.998, 10.29, 13.687], [3.019, 3.349, 13.675], [7.078, 5.983, 14.182], [0.934, 12.935, 14.159], [3.051, 5.985, 14.28], [4.963, 12.934, 14.25], [2.996, 8.698, 14.771], [5.018, 1.752, 14.743], [7.086, 8.688, 14.779], [0.927, 1.745, 14.75], [6.999, 11.402, 15.273], [5.031, 4.468, 15.295], [2.985, 11.414, 15.291], [1.017, 4.458, 15.276], [5.041, 7.128, 15.933], [2.972, 0.182, 15.895], [1.007, 7.133, 15.868], [7.006, 0.187, 15.83], [5.014, 9.822, 16.391], [3.003, 2.878, 16.367], [1.003, 9.83, 16.423], [7.012, 2.885, 16.399], [5.003, 12.524, 16.937], [3.011, 5.572, 16.983], [0.976, 12.536, 16.893], [7.036, 5.584, 16.924], [7.023, 8.282, 17.541], [5.005, 1.336, 17.501], [3.011, 8.28, 17.536], [0.991, 1.34, 17.508], [5.002, 4.025, 18.038], [3.004, 10.965, 18.031], [1.011, 4.025, 18.037], [7.01, 10.964, 18.037], [5.016, 6.7, 18.632], [2.996, -0.25, 18.558], [1.003, 6.702, 18.608], [7.014, -0.245, 18.536], [5.014, 9.4, 19.16], [3.003, 2.462, 19.117], [0.997, 9.396, 19.173], [7.013, 2.466, 19.132], [7.022, 5.17, 19.678], [5.012, 12.109, 19.656], [3.005, 5.17, 19.747], [0.992, 12.105, 19.637], [5.019, 0.91, 20.199], [3.003, 7.836, 20.251], [0.984, 0.91, 20.202], [7.02, 7.847, 20.25], [5.006, 3.585, 20.754], [3.004, 10.518, 20.784], [1.004, 3.583, 20.753], [7.016, 10.513, 20.811]]}, "structure_relaxed_in_r2scan": {"lattice_angstrom": [[8.027, 0.0, 0.0], [0.0, 13.902, 0.0], [-3.003, 5.409, 35.531]], "species": ["Pd", "Pd", "Pd", "Pd", "Pd", "Pd", "Pd", "Pd", "Ta", "Ta", "Ta", "Ta", "Pd", "Pd", "Pd", "Pd", "Pd", "Pd", "Pd", "Pd", "Pd", "Pd", "Ge", "Ge", "Ge", "Pd", "Ge", "Pd", "Ge", "Ge", "Ge", "Pd", "Ge", "Ge", "Ge", "Ge", "Ge", "Ge", "Ge", "Ge", "Ge", "Ge", "Ge", "Ge", "Ge", "Ge", "Ge", "Ge", "Ge", "Ge", "Ge", "Ge", "Ge", "Ge", "Ge", "Ge", "Ge", "Ge", "Ge", "Ge", "Ge", "Ge", "Ge", "Ge", "Ge", "Ge", "Ge", "Ge", "Ge", "Ge", "Ge", "Ge", "Ge", "Ge", "Ge", "Ge", "Ge", "Ge", "Ge", "Ge", "Ge", "Ge", "Ge", "Ge", "Ge", "Ge", "Ge", "Ge", "Ge", "Ge", "Ge", "Ge", "Ge", "Ge", "Ge", "Ge", "Ge", "Ge", "Ge", "Ge", "Ge", "Ge", "Ge", "Ge", "Ge", "Ge", "Ge", "Ge", "Ge", "Ge", "Ge", "Ge", "Ge", "Ge", "Ge", "Ge", "Ge", "Ge", "Ge", "Ge", "Ge", "Ge", "Ge", "Ge", "Ge", "Ge", "Ge", "Ge", "Pd", "Pd", "Ge", "Ge", "Ge", "Ge", "Ge", "Ge", "Ge", "Ge", "Pd", "Pd", "Pd", "Pd", "Pd", "Pd", "Pd", "Pd", "Pd", "Pd", "Pd", "Pd", "Ta", "Ta", "Ta", "Ta", "Pd", "Pd", "Pd", "Pd", "Pd", "Pd", "Pd", "Pd", "Pd", "Pd", "Pd", "Pd", "Ta", "Ta", "Ta", "Ta", "Pd", "Pd", "Pd", "Pd", "Pd", "Pd", "Pd", "Pd", "Pd", "Pd", "Pd", "Pd", "Ta", "Ta", "Ta", "Ta", "Pd", "Pd", "Pd", "Pd", "Pd", "Pd", "Pd", "Pd", "Pd", "Pd", "Pd", "Pd", "Ta", "Ta", "Ta", "Ta", "Pd", "Pd", "Pd", "Pd"], "cartesian_positions_angstrom": [[6.006, 7.859, -14.262], [1.995, 7.857, -14.274], [-0.033, 0.888, -14.15], [4.021, 0.89, -14.159], [6.008, 10.545, -13.741], [1.993, 10.521, -13.721], [-0.025, 3.623, -13.624], [4.014, 3.625, -13.62], [-0.03, 6.268, -13.288], [1.996, 13.208, -13.246], [4.018, 6.27, -13.29], [6.009, 13.188, -12.999], [1.995, 1.995, -12.641], [6.008, 1.946, -12.592], [-0.028, 8.92, -12.597], [4.016, 8.92, -12.597], [0.046, 11.693, -11.984], [3.944, 11.693, -11.987], [1.994, 7.326, -11.621], [6.009, 7.373, -11.574], [0.076, 0.435, -11.367], [3.914, 0.435, -11.372], [6.008, 10.05, -11.285], [1.996, 9.836, -11.268], [-0.009, 2.899, -11.201], [6.012, 4.55, -11.246], [4.001, 2.897, -11.199], [1.997, 4.54, -11.23], [4.001, 6.198, -10.666], [-0.011, 6.197, -10.663], [1.996, 12.74, -10.547], [6.009, 12.77, -10.374], [7.966, 0.051, -8.827], [4.071, 0.052, -8.83], [6.017, 3.586, -8.799], [2.003, 3.548, -8.798], [2.003, 10.492, -8.752], [6.016, 10.402, -8.709], [3.989, 6.871, -8.368], [0.019, 6.871, -8.366], [2.006, 1.185, -7.908], [6.018, 1.263, -7.859], [8.006, 11.628, -7.867], [4.028, 11.629, -7.868], [6.018, 8.095, -7.787], [2.005, 8.173, -7.783], [4.004, 4.536, -7.716], [0.006, 4.536, -7.715], [6.02, 8.11, -5.325], [2.007, 8.11, -5.325], [8.027, 11.585, -5.325], [6.02, 1.158, -5.325], [4.013, 11.585, -5.325], [2.007, 1.158, -5.325], [8.027, 4.634, -5.325], [4.013, 4.634, -5.325], [0.0, 9.268, -4.506], [4.013, 9.268, -4.506], [2.007, 12.744, -4.506], [0.0, 2.317, -4.506], [6.02, 12.744, -4.506], [4.013, 2.317, -4.506], [2.007, 5.793, -4.506], [6.02, 5.793, -4.506], [8.027, 9.268, -2.048], [4.013, 9.268, -2.048], [2.007, 12.744, -2.048], [8.027, 2.317, -2.048], [6.02, 12.744, -2.048], [4.013, 2.317, -2.048], [2.007, 5.793, -2.048], [6.02, 5.793, -2.048], [2.007, 10.427, -1.229], [6.02, 10.427, -1.229], [4.013, 13.902, -1.229], [2.007, 3.476, -1.229], [0.0, 13.902, -1.229], [6.02, 3.476, -1.229], [4.013, 6.951, -1.229], [0.0, 6.951, -1.229], [2.007, 10.427, 1.229], [6.02, 10.427, 1.229], [4.013, 13.902, 1.229], [2.007, 3.476, 1.229], [8.027, 13.902, 1.229], [6.02, 3.476, 1.229], [4.013, 6.951, 1.229], [8.027, 6.951, 1.229], [4.013, 11.585, 2.048], [0.0, 11.585, 2.048], [6.02, 1.158, 2.048], [4.013, 4.634, 2.048], [2.007, 1.158, 2.048], [0.0, 4.634, 2.048], [6.02, 8.11, 2.048], [2.007, 8.11, 2.048], [4.013, 11.585, 4.506], [8.027, 11.585, 4.506], [6.02, 1.158, 4.506], [4.013, 4.634, 4.506], [2.007, 1.158, 4.506], [8.027, 4.634, 4.506], [6.02, 8.11, 4.506], [2.007, 8.11, 4.506], [6.02, 12.744, 5.325], [2.007, 12.744, 5.325], [0.0, 2.317, 5.325], [6.02, 5.793, 5.325], [4.013, 2.317, 5.325], [2.007, 5.793, 5.325], [0.0, 9.268, 5.325], [4.013, 9.268, 5.325], [6.05, 5.795, 7.787], [1.975, 12.739, 7.788], [0.149, 2.252, 7.826], [7.875, 9.199, 7.828], [1.954, 5.807, 7.843], [6.076, 12.75, 7.844], [4.174, 2.299, 7.777], [3.85, 9.249, 7.777], [2.186, 3.475, 8.568], [5.837, 10.42, 8.577], [6.22, 3.49, 8.611], [3.995, 6.924, 8.555], [1.802, 10.435, 8.618], [4.034, 13.871, 8.54], [0.057, 13.866, 8.839], [7.97, 6.912, 8.844], [2.953, 0.512, 10.625], [5.056, 7.462, 10.653], [5.228, 10.116, 10.952], [2.788, 3.184, 10.942], [6.838, 3.59, 11.031], [1.176, 10.538, 11.041], [7.304, 6.609, 11.435], [0.71, -0.348, 11.422], [3.04, 6.592, 11.769], [4.972, -0.356, 11.738], [7.192, 9.078, 12.018], [0.823, 2.134, 11.993], [3.084, 9.157, 12.029], [4.924, 2.213, 12.002], [5.092, 4.922, 12.348], [2.929, 11.869, 12.344], [1.098, 4.824, 12.248], [6.912, 11.77, 12.248], [6.925, 0.629, 13.066], [1.088, 7.576, 13.104], [2.95, 0.726, 13.277], [5.062, 7.672, 13.314], [7.002, 3.331, 13.704], [1.013, 10.271, 13.718], [5.008, 10.304, 13.69], [3.006, 3.361, 13.676], [7.088, 6.008, 14.146], [0.926, 12.959, 14.123], [3.047, 5.999, 14.219], [4.966, 12.95, 14.185], [2.985, 8.695, 14.771], [5.03, 1.751, 14.733], [7.086, 8.686, 14.778], [0.928, 1.744, 14.741], [6.997, 11.394, 15.258], [5.028, 4.464, 15.268], [2.988, 11.408, 15.263], [1.019, 4.453, 15.262], [5.026, 7.125, 15.898], [2.986, 0.179, 15.856], [1.006, 7.131, 15.849], [7.01, 0.183, 15.809], [5.011, 9.82, 16.376], [3.005, 2.881, 16.346], [1.0, 9.833, 16.407], [7.016, 2.892, 16.377], [5.008, 12.531, 16.891], [3.008, 5.58, 16.946], [0.982, 12.544, 16.858], [7.032, 5.593, 16.892], [7.019, 8.285, 17.532], [5.008, 1.342, 17.481], [3.009, 8.282, 17.53], [0.995, 1.348, 17.484], [5.005, 4.037, 18.012], [3.006, 10.97, 18.006], [1.003, 4.036, 18.018], [7.018, 10.972, 18.014], [5.012, 6.713, 18.61], [2.999, -0.234, 18.528], [1.003, 6.714, 18.589], [7.016, -0.23, 18.512], [5.008, 9.416, 19.163], [3.009, 2.478, 19.105], [0.995, 9.41, 19.172], [7.017, 2.479, 19.124], [7.02, 5.184, 19.663], [5.013, 12.138, 19.625], [3.005, 5.178, 19.715], [0.994, 12.134, 19.614], [5.017, 0.93, 20.173], [3.004, 7.858, 20.248], [0.991, 0.931, 20.172], [7.021, 7.862, 20.247], [5.004, 3.61, 20.733], [3.004, 10.547, 20.775], [1.007, 3.608, 20.734], [7.017, 10.541, 20.786]]}}, {"contact_face": "(101)", "contact_strains_percent": [3.2, -6.5], "area_angstrom2": 83.7, "formula": "Ge88Pd62Ta15", "electron_barrier_eV": 0.71, "hole_barrier_eV": -0.06, "interface_energy_J_per_m2": 0.18, "rough_electron_barriers_at_the_semiconductors_upper_and_lower_faces_from_the_field_in_its_middle_eV": [0.66, 0.76], "depth_of_the_deepest_atom_whose_bonding_differs_from_the_bulks_angstrom": 4.1, "k_mesh": [4, 2, 1], "largest_force_eV_per_angstrom": 0.08, "relaxation_settled": true, "thickest_mixed_layer_angstrom": 2.3, "contact_atoms": 77, "contact_atoms_over_3.6_angstrom_from_the_semiconductors": 37, "structure_from_the_learned_potential": {"lattice_angstrom": [[0.0, 6.951, 0.0], [-12.04, 0.0, 0.0], [-2.923, -2.616, 37.354]], "species": ["Ta", "Ta", "Ta", "Ta", "Ta", "Pd", "Pd", "Pd", "Pd", "Pd", "Pd", "Pd", "Pd", "Pd", "Pd", "Ge", "Ge", "Pd", "Ge", "Pd", "Ge", "Ge", "Ge", "Ge", "Pd", "Ge", "Ge", "Pd", "Pd", "Ge", "Pd", "Ge", "Ge", "Ge", "Ge", "Ge", "Ge", "Ge", "Ge", "Ge", "Ge", "Ge", "Ge", "Ge", "Ge", "Ge", "Ge", "Ge", "Ge", "Ge", "Ge", "Ge", "Ge", "Ge", "Ge", "Ge", "Ge", "Ge", "Ge", "Ge", "Ge", "Ge", "Ge", "Ge", "Ge", "Ge", "Ge", "Ge", "Ge", "Ge", "Ge", "Ge", "Ge", "Ge", "Ge", "Ge", "Ge", "Ge", "Ge", "Ge", "Ge", "Ge", "Ge", "Ge", "Ge", "Ge", "Ge", "Ge", "Ge", "Ge", "Ge", "Ge", "Ge", "Ge", "Ge", "Ge", "Ge", "Ge", "Ge", "Ge", "Ge", "Ge", "Ge", "Pd", "Pd", "Pd", "Pd", "Pd", "Pd", "Ge", "Ge", "Ge", "Ge", "Ge", "Ge", "Pd", "Pd", "Pd", "Pd", "Pd", "Pd", "Pd", "Pd", "Pd", "Pd", "Ta", "Ta", "Ta", "Ta", "Ta", "Pd", "Pd", "Pd", "Pd", "Pd", "Pd", "Pd", "Pd", "Pd", "Pd", "Pd", "Pd", "Pd", "Pd", "Pd", "Ta", "Ta", "Ta", "Ta", "Ta", "Pd", "Pd", "Pd", "Pd", "Pd", "Pd", "Pd", "Pd", "Pd", "Pd", "Pd", "Pd", "Pd", "Pd", "Pd"], "cartesian_positions_angstrom": [[-4.605, 4.541, -15.759], [-11.855, 3.216, -15.708], [-2.23, 0.441, -15.554], [-7.059, 1.771, -15.516], [-9.475, 5.981, -15.513], [-6.904, 6.279, -14.74], [-9.16, 3.483, -14.716], [-4.339, 1.995, -14.683], [-11.651, 0.623, -14.668], [-1.96, 4.966, -14.597], [-6.311, 3.708, -13.828], [-4.337, 6.206, -13.738], [-1.538, 2.381, -13.637], [-11.304, 4.936, -13.592], [-8.973, 0.906, -13.571], [-10.941, 2.468, -13.214], [-3.758, 3.812, -13.098], [-8.485, 5.239, -12.746], [-2.429, 0.322, -12.598], [-6.237, 1.074, -12.624], [-6.132, 5.694, -11.908], [-1.211, 5.205, -11.96], [-7.77, 2.914, -11.872], [-10.242, 4.685, -11.157], [-5.448, 3.428, -11.112], [-0.501, 1.978, -11.128], [-8.473, 0.154, -11.061], [-11.518, 6.719, -11.013], [-2.498, 3.278, -11.04], [-4.214, 1.178, -10.98], [-10.001, 2.249, -10.9], [-5.97, 3.49, -8.728], [-4.03, 0.06, -8.696], [-12.026, 6.925, -8.631], [-10.018, 3.482, -8.629], [-2.025, 3.468, -8.641], [-7.999, 6.951, -8.592], [-4.018, 4.673, -7.824], [-10.026, 1.145, -7.78], [-7.976, 4.613, -7.82], [-5.996, 1.205, -7.785], [-2.017, 1.156, -7.787], [-0.011, 4.607, -7.788], [-6.02, 1.158, -5.325], [-8.027, 4.634, -5.325], [-2.007, 1.158, -5.325], [-4.013, 4.634, -5.325], [-10.033, 1.158, -5.325], [0.0, 4.634, -5.325], [-4.013, 2.317, -4.506], [-6.02, 5.793, -4.506], [0.0, 2.317, -4.506], [-2.007, 5.793, -4.506], [-8.027, 2.317, -4.506], [-10.033, 5.793, -4.506], [-4.013, 2.317, -2.048], [-6.02, 5.793, -2.048], [0.0, 2.317, -2.048], [-2.007, 5.793, -2.048], [-8.027, 2.317, -2.048], [-10.033, 5.793, -2.048], [-2.007, 3.476, -1.229], [-4.013, 6.951, -1.229], [-10.033, 3.476, -1.229], [0.0, 6.951, -1.229], [-6.02, 3.476, -1.229], [-8.027, 6.951, -1.229], [-2.007, 3.476, 1.229], [-4.013, 6.951, 1.229], [-10.033, 3.476, 1.229], [0.0, 6.951, 1.229], [-6.02, 3.476, 1.229], [-8.027, 6.951, 1.229], [0.0, 4.634, 2.048], [-2.007, 1.158, 2.048], [-8.027, 4.634, 2.048], [-10.033, 1.158, 2.048], [-4.013, 4.634, 2.048], [-6.02, 1.158, 2.048], [0.0, 4.634, 4.506], [-2.007, 1.158, 4.506], [-8.027, 4.634, 4.506], [-10.033, 1.158, 4.506], [-4.013, 4.634, 4.506], [-6.02, 1.158, 4.506], [-10.033, 5.793, 5.325], [0.0, 2.317, 5.325], [-6.02, 5.793, 5.325], [-8.027, 2.317, 5.325], [-2.007, 5.793, 5.325], [-4.013, 2.317, 5.325], [-9.984, 5.805, 7.767], [-7.969, 2.288, 7.777], [-5.974, 5.708, 7.824], [-12.137, 2.354, 7.818], [-3.971, 2.264, 7.84], [-2.023, 5.665, 7.848], [-12.097, 6.978, 8.542], [-10.074, 3.483, 8.509], [-7.947, 6.95, 8.647], [-5.983, 3.388, 8.693], [-3.998, 6.879, 8.694], [-2.072, 3.408, 8.977], [-10.117, 0.058, 10.111], [-8.662, 2.645, 10.411], [-0.698, 1.225, 10.663], [-3.146, 5.54, 10.709], [-5.719, 2.63, 11.001], [-7.457, 6.899, 11.049], [-10.54, 4.527, 10.915], [-5.025, 0.231, 11.441], [-3.305, 3.227, 11.774], [-7.742, 4.54, 11.854], [-0.95, 6.086, 11.904], [-10.523, 1.791, 11.916], [-0.443, 3.6, 12.462], [-5.282, 4.918, 12.609], [-2.844, 0.828, 12.592], [-9.986, 6.335, 12.762], [-7.731, 2.063, 12.881], [-9.811, 3.683, 13.559], [-2.601, 5.041, 13.558], [-12.209, 0.91, 13.6], [-4.982, 2.236, 13.648], [-7.311, 6.396, 13.747], [-4.712, 6.733, 14.522], [-11.915, 5.333, 14.523], [-2.308, 2.57, 14.534], [-7.102, 3.935, 14.619], [-9.51, 1.172, 14.639], [-6.892, 1.446, 15.505], [-2.108, 7.031, 15.381], [-4.507, 4.247, 15.416], [-9.327, 5.612, 15.445], [-11.73, 2.867, 15.388], [-4.218, 1.725, 16.324], [-11.49, 0.324, 16.319], [-1.82, 4.516, 16.295], [-6.628, 5.887, 16.394], [-9.056, 3.109, 16.344], [-6.349, 3.363, 17.298], [-1.549, 1.975, 17.243], [-3.952, 6.144, 17.256], [-8.799, 0.566, 17.279], [-11.2, 4.742, 17.255], [-8.563, 5.024, 18.16], [-3.709, 3.656, 18.123], [-6.134, 0.871, 18.186], [-10.96, 2.258, 18.149], [-1.33, 6.434, 18.159], [-8.308, 2.533, 19.026], [-3.499, 1.166, 19.027], [-5.9, 5.351, 19.069], [-10.748, 6.709, 19.039], [-1.108, 3.952, 19.036], [-5.591, 2.833, 19.979], [-0.8, 1.425, 19.954], [-3.245, 5.572, 19.979], [-8.066, 6.927, 19.957], [-10.477, 4.179, 19.962], [-7.791, 4.422, 20.867], [-2.947, 3.051, 20.888], [-5.35, 0.308, 20.921], [-10.164, 1.647, 20.857], [-0.558, 5.828, 20.908]]}, "structure_relaxed_in_r2scan": {"lattice_angstrom": [[0.0, 6.951, 0.0], [-12.04, 0.0, 0.0], [-2.9, -2.656, 37.316]], "species": ["Ta", "Ta", "Ta", "Ta", "Ta", "Pd", "Pd", "Pd", "Pd", "Pd", "Pd", "Pd", "Pd", "Pd", "Pd", "Ge", "Ge", "Pd", "Ge", "Pd", "Ge", "Ge", "Ge", "Ge", "Pd", "Ge", "Ge", "Pd", "Pd", "Ge", "Pd", "Ge", "Ge", "Ge", "Ge", "Ge", "Ge", "Ge", "Ge", "Ge", "Ge", "Ge", "Ge", "Ge", "Ge", "Ge", "Ge", "Ge", "Ge", "Ge", "Ge", "Ge", "Ge", "Ge", "Ge", "Ge", "Ge", "Ge", "Ge", "Ge", "Ge", "Ge", "Ge", "Ge", "Ge", "Ge", "Ge", "Ge", "Ge", "Ge", "Ge", "Ge", "Ge", "Ge", "Ge", "Ge", "Ge", "Ge", "Ge", "Ge", "Ge", "Ge", "Ge", "Ge", "Ge", "Ge", "Ge", "Ge", "Ge", "Ge", "Ge", "Ge", "Ge", "Ge", "Ge", "Ge", "Ge", "Ge", "Ge", "Ge", "Ge", "Ge", "Ge", "Pd", "Pd", "Pd", "Pd", "Pd", "Pd", "Ge", "Ge", "Ge", "Ge", "Ge", "Ge", "Pd", "Pd", "Pd", "Pd", "Pd", "Pd", "Pd", "Pd", "Pd", "Pd", "Ta", "Ta", "Ta", "Ta", "Ta", "Pd", "Pd", "Pd", "Pd", "Pd", "Pd", "Pd", "Pd", "Pd", "Pd", "Pd", "Pd", "Pd", "Pd", "Pd", "Ta", "Ta", "Ta", "Ta", "Ta", "Pd", "Pd", "Pd", "Pd", "Pd", "Pd", "Pd", "Pd", "Pd", "Pd", "Pd", "Pd", "Pd", "Pd", "Pd"], "cartesian_positions_angstrom": [[-4.623, 4.549, -15.707], [-11.858, 3.238, -15.692], [-2.241, 0.445, -15.541], [-7.048, 1.782, -15.502], [-9.473, 5.988, -15.479], [-6.904, 6.27, -14.693], [-9.171, 3.477, -14.72], [-4.341, 2.014, -14.667], [-11.638, 0.669, -14.669], [-1.94, 4.97, -14.594], [-6.356, 3.674, -13.805], [-4.313, 6.247, -13.727], [-1.58, 2.382, -13.653], [-11.273, 5.005, -13.609], [-8.963, 0.906, -13.589], [-10.951, 2.53, -13.204], [-3.792, 3.839, -13.078], [-8.504, 5.218, -12.692], [-2.422, 0.348, -12.568], [-6.225, 1.076, -12.604], [-6.141, 5.704, -11.867], [-1.242, 5.16, -12.0], [-7.766, 2.927, -11.76], [-10.254, 4.657, -11.097], [-5.442, 3.412, -11.097], [-0.522, 1.976, -11.125], [-8.415, 0.181, -11.059], [-11.575, 6.681, -11.043], [-2.501, 3.278, -11.037], [-4.184, 1.178, -10.909], [-10.054, 2.195, -10.9], [-5.99, 3.473, -8.706], [-4.026, 0.04, -8.665], [-12.015, 6.91, -8.628], [-10.024, 3.488, -8.614], [-2.029, 3.442, -8.623], [-7.983, 6.955, -8.583], [-4.028, 4.649, -7.826], [-10.02, 1.128, -7.783], [-7.977, 4.611, -7.818], [-5.991, 1.192, -7.774], [-2.005, 1.138, -7.787], [-0.026, 4.598, -7.792], [-6.02, 1.158, -5.325], [-8.027, 4.634, -5.325], [-2.007, 1.158, -5.325], [-4.013, 4.634, -5.325], [-10.033, 1.158, -5.325], [0.0, 4.634, -5.325], [-4.013, 2.317, -4.506], [-6.02, 5.793, -4.506], [0.0, 2.317, -4.506], [-2.007, 5.793, -4.506], [-8.027, 2.317, -4.506], [-10.033, 5.793, -4.506], [-4.013, 2.317, -2.048], [-6.02, 5.793, -2.048], [0.0, 2.317, -2.048], [-2.007, 5.793, -2.048], [-8.027, 2.317, -2.048], [-10.033, 5.793, -2.048], [-2.007, 3.476, -1.229], [-4.013, 6.951, -1.229], [-10.033, 3.476, -1.229], [0.0, 6.951, -1.229], [-6.02, 3.476, -1.229], [-8.027, 6.951, -1.229], [-2.007, 3.476, 1.229], [-4.013, 6.951, 1.229], [-10.033, 3.476, 1.229], [0.0, 6.951, 1.229], [-6.02, 3.476, 1.229], [-8.027, 6.951, 1.229], [0.0, 4.634, 2.048], [-2.007, 1.158, 2.048], [-8.027, 4.634, 2.048], [-10.033, 1.158, 2.048], [-4.013, 4.634, 2.048], [-6.02, 1.158, 2.048], [0.0, 4.634, 4.506], [-2.007, 1.158, 4.506], [-8.027, 4.634, 4.506], [-10.033, 1.158, 4.506], [-4.013, 4.634, 4.506], [-6.02, 1.158, 4.506], [-10.033, 5.793, 5.325], [0.0, 2.317, 5.325], [-6.02, 5.793, 5.325], [-8.027, 2.317, 5.325], [-2.007, 5.793, 5.325], [-4.013, 2.317, 5.325], [-9.985, 5.793, 7.778], [-7.954, 2.265, 7.781], [-5.953, 5.681, 7.825], [-12.153, 2.341, 7.807], [-3.95, 2.259, 7.83], [-2.019, 5.686, 7.819], [-12.109, 6.971, 8.556], [-10.081, 3.45, 8.501], [-7.924, 6.909, 8.626], [-5.956, 3.362, 8.692], [-3.985, 6.875, 8.678], [-2.07, 3.429, 8.942], [-10.086, 0.08, 10.091], [-8.666, 2.634, 10.409], [-0.718, 1.192, 10.697], [-3.176, 5.598, 10.737], [-5.739, 2.643, 11.009], [-7.441, 6.899, 11.047], [-10.499, 4.534, 10.918], [-5.027, 0.265, 11.428], [-3.331, 3.257, 11.778], [-7.796, 4.571, 11.855], [-0.96, 6.07, 11.934], [-10.567, 1.779, 11.902], [-0.458, 3.603, 12.492], [-5.304, 4.936, 12.584], [-2.839, 0.854, 12.593], [-10.018, 6.342, 12.756], [-7.763, 2.066, 12.863], [-9.847, 3.686, 13.582], [-2.638, 5.065, 13.56], [-12.229, 0.921, 13.614], [-5.003, 2.246, 13.631], [-7.341, 6.407, 13.731], [-4.748, 6.737, 14.515], [-11.933, 5.34, 14.536], [-2.329, 2.578, 14.519], [-7.129, 3.942, 14.597], [-9.533, 1.178, 14.622], [-6.915, 1.457, 15.47], [-2.118, 7.032, 15.368], [-4.524, 4.252, 15.392], [-9.344, 5.623, 15.435], [-11.741, 2.865, 15.396], [-4.238, 1.731, 16.322], [-11.511, 0.325, 16.335], [-1.844, 4.523, 16.298], [-6.637, 5.894, 16.388], [-9.061, 3.119, 16.342], [-6.363, 3.363, 17.269], [-1.562, 1.973, 17.218], [-3.96, 6.142, 17.234], [-8.811, 0.566, 17.255], [-11.201, 4.741, 17.245], [-8.565, 5.015, 18.153], [-3.717, 3.648, 18.102], [-6.142, 0.865, 18.166], [-10.96, 2.248, 18.136], [-1.333, 6.425, 18.147], [-8.306, 2.51, 19.023], [-3.497, 1.157, 19.016], [-5.904, 5.335, 19.061], [-10.742, 6.691, 19.037], [-1.109, 3.937, 19.012], [-5.58, 2.815, 19.947], [-0.795, 1.408, 19.918], [-3.243, 5.552, 19.934], [-8.057, 6.9, 19.934], [-10.462, 4.143, 19.948], [-7.781, 4.394, 20.86], [-2.924, 3.044, 20.87], [-5.345, 0.29, 20.894], [-10.151, 1.614, 20.85], [-0.551, 5.802, 20.872]]}}, {"contact_face": "(110)", "contact_strains_percent": [1.0, 0.2], "area_angstrom2": 111.6, "formula": "Ge112Pd73Ta20", "electron_barrier_eV": 0.64, "hole_barrier_eV": 0.02, "interface_energy_J_per_m2": 0.54, "depth_of_the_deepest_atom_whose_bonding_differs_from_the_bulks_angstrom": 4.1, "k_mesh": [4, 2, 1], "largest_force_eV_per_angstrom": 0.085, "relaxation_settled": true, "thickest_mixed_layer_angstrom": 1.7, "contact_atoms": 93, "contact_atoms_over_3.6_angstrom_from_the_semiconductors": 48, "structure_from_the_learned_potential": {"lattice_angstrom": [[-8.027, 0.0, 0.0], [4.013, -13.902, 0.0], [-3.319, 3.799, 35.468]], "species": ["Pd", "Pd", "Pd", "Pd", "Pd", "Pd", "Pd", "Pd", "Pd", "Pd", "Ta", "Ta", "Ta", "Ta", "Ta", "Pd", "Pd", "Pd", "Pd", "Pd", "Ge", "Pd", "Pd", "Pd", "Pd", "Ge", "Pd", "Pd", "Pd", "Pd", "Ge", "Ge", "Ge", "Pd", "Pd", "Ge", "Ge", "Ge", "Pd", "Ge", "Ge", "Ge", "Ge", "Ge", "Ge", "Ge", "Ge", "Ge", "Ge", "Ge", "Ge", "Ge", "Ge", "Ge", "Ge", "Ge", "Ge", "Ge", "Ge", "Ge", "Ge", "Ge", "Ge", "Ge", "Ge", "Ge", "Ge", "Ge", "Ge", "Ge", "Ge", "Ge", "Ge", "Ge", "Ge", "Ge", "Ge", "Ge", "Ge", "Ge", "Ge", "Ge", "Ge", "Ge", "Ge", "Ge", "Ge", "Ge", "Ge", "Ge", "Ge", "Ge", "Ge", "Ge", "Ge", "Ge", "Ge", "Ge", "Ge", "Ge", "Ge", "Ge", "Ge", "Ge", "Ge", "Ge", "Ge", "Ge", "Ge", "Ge", "Ge", "Ge", "Ge", "Ge", "Ge", "Ge", "Ge", "Ge", "Ge", "Ge", "Ge", "Ge", "Ge", "Ge", "Ge", "Ge", "Ge", "Ge", "Ge", "Ge", "Ge", "Ge", "Ge", "Ge", "Ge", "Ge", "Ge", "Pd", "Pd", "Ge", "Pd", "Ge", "Ge", "Ge", "Ge", "Pd", "Pd", "Pd", "Pd", "Pd", "Pd", "Pd", "Pd", "Pd", "Ge", "Pd", "Pd", "Pd", "Ta", "Ta", "Pd", "Ta", "Pd", "Ta", "Ta", "Pd", "Pd", "Pd", "Pd", "Pd", "Pd", "Pd", "Pd", "Pd", "Pd", "Pd", "Pd", "Pd", "Pd", "Pd", "Ta", "Ta", "Ta", "Ta", "Ta", "Pd", "Pd", "Pd", "Pd", "Pd", "Pd", "Pd", "Pd", "Pd", "Pd", "Pd", "Pd", "Pd", "Pd", "Pd", "Ta", "Ta", "Ta", "Ta", "Ta"], "cartesian_positions_angstrom": [[-0.809, -9.897, -14.894], [-4.89, -9.893, -14.891], [-0.856, -4.344, -14.922], [-4.821, -4.35, -14.92], [-0.857, -1.562, -14.916], [-0.853, -12.679, -14.898], [-4.86, -1.568, -14.909], [3.156, -12.693, -14.891], [-0.81, -7.126, -14.84], [-4.833, -7.114, -14.838], [-2.828, -8.632, -13.641], [1.178, -5.608, -13.669], [-2.852, -2.975, -13.637], [-6.866, -0.168, -13.61], [1.156, -11.266, -13.585], [-2.881, -11.336, -13.532], [-2.89, -0.171, -13.53], [-6.859, -2.903, -13.533], [-2.784, -5.872, -13.368], [1.198, -8.338, -13.317], [-4.832, -7.11, -12.166], [-0.795, -9.817, -12.163], [-4.806, -9.83, -12.152], [-0.763, -4.361, -12.162], [-4.788, -4.459, -12.164], [-0.848, -7.136, -12.105], [-0.875, -1.53, -12.088], [-0.958, -12.651, -12.031], [3.054, -12.632, -12.025], [-4.888, -1.593, -12.025], [-2.755, -10.791, -11.012], [-6.708, -3.45, -11.017], [-3.002, -0.067, -11.0], [1.157, -6.171, -11.026], [-2.882, -8.136, -10.998], [-2.744, -3.023, -10.994], [1.236, -10.944, -10.969], [-6.999, -0.178, -10.962], [-2.652, -5.463, -10.403], [-3.952, -6.956, -8.775], [0.049, -6.945, -8.821], [-2.106, -10.472, -8.613], [1.88, -10.481, -8.621], [-7.825, -0.031, -8.618], [-3.826, -0.025, -8.607], [-2.129, -3.488, -8.601], [-6.123, -3.494, -8.585], [-5.986, -5.85, -7.85], [-4.097, -9.263, -7.847], [-0.082, -9.236, -7.838], [-1.939, -5.864, -7.816], [-0.072, -2.332, -7.782], [-4.097, -2.32, -7.769], [2.156, -12.764, -7.766], [-1.853, -12.762, -7.761], [0.0, -2.317, -5.325], [2.007, -12.744, -5.325], [0.0, -9.268, -5.325], [-4.013, -2.317, -5.325], [-2.007, -12.744, -5.325], [-4.013, -9.268, -5.325], [-6.02, -5.793, -5.325], [-2.007, -5.793, -5.325], [-6.02, -1.158, -4.506], [-4.013, -11.585, -4.506], [2.007, -8.11, -4.506], [-2.007, -1.158, -4.506], [0.0, -11.585, -4.506], [-2.007, -8.11, -4.506], [-4.013, -4.634, -4.506], [0.0, -4.634, -4.506], [-6.02, -1.158, -2.048], [-4.013, -11.585, -2.048], [2.007, -8.11, -2.048], [-2.007, -1.158, -2.048], [0.0, -11.585, -2.048], [-2.007, -8.11, -2.048], [-4.013, -4.634, -2.048], [0.0, -4.634, -2.048], [-4.013, 0.0, -1.229], [-2.007, -10.427, -1.229], [-4.013, -6.951, -1.229], [0.0, 0.0, -1.229], [2.007, -10.427, -1.229], [0.0, -6.951, -1.229], [-2.007, -3.476, -1.229], [-6.02, -3.476, -1.229], [-4.013, 0.0, 1.229], [-2.007, -10.427, 1.229], [-4.013, -6.951, 1.229], [0.0, 0.0, 1.229], [2.007, -10.427, 1.229], [0.0, -6.951, 1.229], [-2.007, -3.476, 1.229], [-6.02, -3.476, 1.229], [2.007, -12.744, 2.048], [0.0, -9.268, 2.048], [-2.007, -5.793, 2.048], [-2.007, -12.744, 2.048], [-4.013, -9.268, 2.048], [-6.02, -5.793, 2.048], [0.0, -2.317, 2.048], [-4.013, -2.317, 2.048], [2.007, -12.744, 4.506], [0.0, -9.268, 4.506], [-2.007, -5.793, 4.506], [-2.007, -12.744, 4.506], [-4.013, -9.268, 4.506], [-6.02, -5.793, 4.506], [0.0, -2.317, 4.506], [-4.013, -2.317, 4.506], [-4.013, -11.585, 5.325], [2.007, -8.11, 5.325], [0.0, -4.634, 5.325], [0.0, -11.585, 5.325], [-2.007, -8.11, 5.325], [-4.013, -4.634, 5.325], [-6.02, -1.158, 5.325], [-2.007, -1.158, 5.325], [-2.004, -8.163, 7.664], [1.978, -8.17, 7.77], [-0.021, -4.589, 7.804], [-4.0, -4.595, 7.805], [-4.048, -11.599, 7.79], [-0.026, -11.652, 7.832], [-2.041, -1.115, 7.985], [-4.014, -6.98, 8.38], [-0.029, -6.956, 8.458], [-5.956, -1.087, 7.891], [-2.039, -10.438, 8.59], [1.964, -10.463, 8.637], [-2.01, -3.501, 8.766], [-6.021, -3.509, 8.754], [4.029, -13.831, 8.813], [0.021, -13.802, 9.128], [-3.356, -7.443, 10.644], [-0.878, -7.378, 10.701], [-2.444, -13.526, 10.768], [1.972, -13.314, 10.922], [-5.931, -2.054, 10.971], [1.788, -7.427, 11.035], [-2.178, -10.366, 11.053], [-6.106, -4.874, 11.154], [1.867, -10.565, 11.141], [-2.03, -4.015, 11.231], [-0.188, -11.781, 12.197], [-4.226, -0.613, 12.22], [0.147, -3.083, 12.265], [-4.152, -11.745, 12.255], [-0.138, -9.05, 12.265], [-4.209, -8.992, 12.262], [-4.224, -3.386, 12.33], [-0.189, -5.835, 12.38], [-4.161, -6.068, 12.415], [-0.198, -0.552, 12.339], [-2.127, -1.914, 13.515], [-2.179, -13.123, 13.628], [-2.122, -7.508, 13.656], [1.838, -7.467, 13.704], [1.758, -13.01, 13.642], [1.85, -10.309, 13.706], [-2.163, -10.303, 13.726], [-6.15, -4.687, 13.822], [-2.152, -4.677, 13.817], [-6.055, -1.913, 13.839], [-0.177, -0.539, 14.999], [-0.183, -11.677, 15.03], [-4.174, -8.877, 15.043], [-0.167, -3.304, 15.085], [-4.107, -0.537, 15.039], [-0.136, -8.889, 15.057], [-4.161, -11.675, 15.039], [-4.121, -3.303, 15.117], [-0.143, -6.102, 15.109], [-4.142, -6.106, 15.125], [-2.143, -4.706, 16.529], [-6.171, -1.918, 16.48], [-2.163, -10.275, 16.444], [1.862, -7.501, 16.46], [1.867, -13.042, 16.415], [-6.164, -4.715, 16.47], [-2.132, -1.928, 16.36], [1.864, -10.277, 16.409], [-2.148, -7.503, 16.371], [-2.166, -13.053, 16.36], [-0.128, -3.321, 17.851], [-4.143, -0.54, 17.791], [-0.153, -8.89, 17.811], [-4.161, -6.106, 17.846], [-4.165, -11.666, 17.798], [-0.141, -6.111, 17.843], [-4.164, -3.318, 17.857], [-0.15, -11.666, 17.789], [-4.16, -8.886, 17.809], [-0.158, -0.541, 17.789], [-2.153, -7.503, 19.168], [-6.161, -4.711, 19.198], [-2.152, -13.064, 19.128], [1.855, -10.276, 19.157], [-2.142, -1.937, 19.153], [1.856, -7.504, 19.208], [-2.142, -4.71, 19.291], [1.861, -13.047, 19.176], [-2.162, -10.273, 19.204], [-6.149, -1.935, 19.268]]}, "structure_relaxed_in_r2scan": {"lattice_angstrom": [[-8.027, 0.0, 0.0], [4.013, -13.902, 0.0], [-3.318, 3.802, 35.42]], "species": ["Pd", "Pd", "Pd", "Pd", "Pd", "Pd", "Pd", "Pd", "Pd", "Pd", "Ta", "Ta", "Ta", "Ta", "Ta", "Pd", "Pd", "Pd", "Pd", "Pd", "Ge", "Pd", "Pd", "Pd", "Pd", "Ge", "Pd", "Pd", "Pd", "Pd", "Ge", "Ge", "Ge", "Pd", "Pd", "Ge", "Ge", "Ge", "Pd", "Ge", "Ge", "Ge", "Ge", "Ge", "Ge", "Ge", "Ge", "Ge", "Ge", "Ge", "Ge", "Ge", "Ge", "Ge", "Ge", "Ge", "Ge", "Ge", "Ge", "Ge", "Ge", "Ge", "Ge", "Ge", "Ge", "Ge", "Ge", "Ge", "Ge", "Ge", "Ge", "Ge", "Ge", "Ge", "Ge", "Ge", "Ge", "Ge", "Ge", "Ge", "Ge", "Ge", "Ge", "Ge", "Ge", "Ge", "Ge", "Ge", "Ge", "Ge", "Ge", "Ge", "Ge", "Ge", "Ge", "Ge", "Ge", "Ge", "Ge", "Ge", "Ge", "Ge", "Ge", "Ge", "Ge", "Ge", "Ge", "Ge", "Ge", "Ge", "Ge", "Ge", "Ge", "Ge", "Ge", "Ge", "Ge", "Ge", "Ge", "Ge", "Ge", "Ge", "Ge", "Ge", "Ge", "Ge", "Ge", "Ge", "Ge", "Ge", "Ge", "Ge", "Ge", "Ge", "Ge", "Ge", "Ge", "Pd", "Pd", "Ge", "Pd", "Ge", "Ge", "Ge", "Ge", "Pd", "Pd", "Pd", "Pd", "Pd", "Pd", "Pd", "Pd", "Pd", "Ge", "Pd", "Pd", "Pd", "Ta", "Ta", "Pd", "Ta", "Pd", "Ta", "Ta", "Pd", "Pd", "Pd", "Pd", "Pd", "Pd", "Pd", "Pd", "Pd", "Pd", "Pd", "Pd", "Pd", "Pd", "Pd", "Ta", "Ta", "Ta", "Ta", "Ta", "Pd", "Pd", "Pd", "Pd", "Pd", "Pd", "Pd", "Pd", "Pd", "Pd", "Pd", "Pd", "Pd", "Pd", "Pd", "Ta", "Ta", "Ta", "Ta", "Ta"], "cartesian_positions_angstrom": [[-0.825, -9.906, -14.875], [-4.872, -9.9, -14.873], [-0.846, -4.343, -14.899], [-4.844, -4.344, -14.905], [-0.861, -1.555, -14.901], [-0.853, -12.686, -14.88], [-4.868, -1.568, -14.885], [3.145, -12.699, -14.868], [-0.808, -7.129, -14.809], [-4.83, -7.108, -14.812], [-2.833, -8.605, -13.587], [1.159, -5.633, -13.597], [-2.849, -2.963, -13.603], [-6.885, -0.167, -13.57], [1.154, -11.292, -13.563], [-2.893, -11.35, -13.528], [-2.884, -0.181, -13.526], [-6.891, -2.896, -13.536], [-2.772, -5.842, -13.367], [1.212, -8.401, -13.368], [-4.859, -7.134, -12.127], [-0.784, -9.804, -12.153], [-4.795, -9.859, -12.113], [-0.762, -4.362, -12.102], [-4.785, -4.478, -12.164], [-0.829, -7.149, -12.031], [-0.9, -1.537, -12.066], [-0.969, -12.642, -11.999], [3.008, -12.658, -11.99], [-4.928, -1.6, -11.99], [-2.731, -10.78, -11.003], [-6.688, -3.439, -11.023], [-3.032, -0.1, -10.998], [1.168, -6.144, -10.928], [-2.889, -8.149, -10.956], [-2.784, -3.022, -10.992], [1.224, -10.926, -10.966], [-6.99, -0.175, -10.946], [-2.713, -5.466, -10.392], [-3.94, -6.954, -8.742], [0.054, -6.966, -8.79], [-2.103, -10.512, -8.602], [1.884, -10.494, -8.624], [-7.822, -0.052, -8.614], [-3.816, -0.046, -8.598], [-2.123, -3.502, -8.606], [-6.112, -3.497, -8.597], [-5.976, -5.849, -7.852], [-4.087, -9.28, -7.857], [-0.083, -9.26, -7.84], [-1.929, -5.872, -7.816], [-0.065, -2.349, -7.784], [-4.091, -2.337, -7.772], [2.161, -12.774, -7.772], [-1.85, -12.786, -7.76], [0.0, -2.317, -5.325], [2.007, -12.744, -5.325], [0.0, -9.268, -5.325], [-4.013, -2.317, -5.325], [-2.007, -12.744, -5.325], [-4.013, -9.268, -5.325], [-6.02, -5.793, -5.325], [-2.007, -5.793, -5.325], [-6.02, -1.158, -4.506], [-4.013, -11.585, -4.506], [2.007, -8.11, -4.506], [-2.007, -1.158, -4.506], [0.0, -11.585, -4.506], [-2.007, -8.11, -4.506], [-4.013, -4.634, -4.506], [0.0, -4.634, -4.506], [-6.02, -1.158, -2.048], [-4.013, -11.585, -2.048], [2.007, -8.11, -2.048], [-2.007, -1.158, -2.048], [0.0, -11.585, -2.048], [-2.007, -8.11, -2.048], [-4.013, -4.634, -2.048], [0.0, -4.634, -2.048], [-4.013, 0.0, -1.229], [-2.007, -10.427, -1.229], [-4.013, -6.951, -1.229], [0.0, 0.0, -1.229], [2.007, -10.427, -1.229], [0.0, -6.951, -1.229], [-2.007, -3.476, -1.229], [-6.02, -3.476, -1.229], [-4.013, 0.0, 1.229], [-2.007, -10.427, 1.229], [-4.013, -6.951, 1.229], [0.0, 0.0, 1.229], [2.007, -10.427, 1.229], [0.0, -6.951, 1.229], [-2.007, -3.476, 1.229], [-6.02, -3.476, 1.229], [2.007, -12.744, 2.048], [0.0, -9.268, 2.048], [-2.007, -5.793, 2.048], [-2.007, -12.744, 2.048], [-4.013, -9.268, 2.048], [-6.02, -5.793, 2.048], [0.0, -2.317, 2.048], [-4.013, -2.317, 2.048], [2.007, -12.744, 4.506], [0.0, -9.268, 4.506], [-2.007, -5.793, 4.506], [-2.007, -12.744, 4.506], [-4.013, -9.268, 4.506], [-6.02, -5.793, 4.506], [0.0, -2.317, 4.506], [-4.013, -2.317, 4.506], [-4.013, -11.585, 5.325], [2.007, -8.11, 5.325], [0.0, -4.634, 5.325], [0.0, -11.585, 5.325], [-2.007, -8.11, 5.325], [-4.013, -4.634, 5.325], [-6.02, -1.158, 5.325], [-2.007, -1.158, 5.325], [-1.994, -8.16, 7.672], [1.988, -8.176, 7.776], [-0.016, -4.591, 7.793], [-3.997, -4.593, 7.799], [-4.047, -11.604, 7.796], [-0.022, -11.665, 7.842], [-2.018, -1.122, 8.006], [-4.003, -6.969, 8.381], [-0.021, -6.945, 8.464], [-5.924, -1.1, 7.886], [-2.033, -10.439, 8.584], [1.966, -10.466, 8.658], [-1.998, -3.52, 8.77], [-6.025, -3.516, 8.759], [4.074, -13.869, 8.757], [0.057, -13.839, 9.126], [-3.346, -7.403, 10.655], [-0.884, -7.347, 10.721], [-2.521, -13.512, 10.748], [1.955, -13.336, 10.904], [-5.989, -2.045, 10.978], [1.776, -7.39, 11.053], [-2.187, -10.383, 11.052], [-6.104, -4.791, 11.167], [1.867, -10.468, 11.151], [-2.057, -4.194, 11.183], [-0.17, -11.752, 12.204], [-4.245, -0.573, 12.165], [0.057, -3.034, 12.257], [-4.179, -11.751, 12.255], [-0.114, -9.048, 12.241], [-4.219, -8.999, 12.231], [-4.173, -3.329, 12.312], [-0.168, -5.775, 12.372], [-4.199, -6.033, 12.402], [-0.213, -0.521, 12.358], [-2.155, -1.896, 13.575], [-2.173, -13.095, 13.625], [-2.118, -7.493, 13.626], [1.83, -7.498, 13.705], [1.736, -13.031, 13.613], [1.854, -10.298, 13.735], [-2.163, -10.304, 13.709], [-6.151, -4.657, 13.819], [-2.175, -4.691, 13.796], [-6.073, -1.913, 13.794], [-0.168, -0.534, 14.994], [-0.181, -11.678, 15.02], [-4.162, -8.87, 15.027], [-0.169, -3.308, 15.086], [-4.132, -0.537, 15.026], [-0.145, -8.882, 15.05], [-4.163, -11.671, 15.036], [-4.126, -3.301, 15.109], [-0.138, -6.103, 15.096], [-4.148, -6.109, 15.11], [-2.148, -4.71, 16.505], [-6.166, -1.929, 16.455], [-2.163, -10.271, 16.418], [1.86, -7.498, 16.453], [1.861, -13.046, 16.391], [-6.162, -4.716, 16.451], [-2.141, -1.924, 16.375], [1.86, -10.275, 16.391], [-2.148, -7.497, 16.358], [-2.162, -13.067, 16.349], [-0.134, -3.321, 17.848], [-4.15, -0.534, 17.78], [-0.156, -8.891, 17.796], [-4.156, -6.107, 17.826], [-4.166, -11.666, 17.778], [-0.146, -6.112, 17.824], [-4.161, -3.318, 17.854], [-0.15, -11.662, 17.769], [-4.156, -8.887, 17.783], [-0.156, -0.539, 17.761], [-2.159, -7.504, 19.146], [-6.162, -4.713, 19.178], [-2.162, -13.054, 19.116], [1.863, -10.273, 19.14], [-2.144, -1.938, 19.148], [1.854, -7.501, 19.195], [-2.143, -4.713, 19.267], [1.856, -13.05, 19.158], [-2.175, -10.274, 19.18], [-6.154, -1.937, 19.251]]}}], "notes_on_the_results": {"notes": ["the chemical potentials given are in the middle of the range that the two crystals allow; the search could add or remove atoms at those, as if from a reservoir, and the interface energy includes what that gained; had the two crystals been their only source, with pure elements left over, the same cells would give about 0.8 J/m², or less if those elements reacted in turn", "at hole barriers under 0.02 eV the Fermi level is inside r²SCAN's own valence band, whose holes may hold the barrier up", "in 2 of its 4 cells the two crystals have mixed, so the interface isn't abrupt: the barrier there is that of the mixed layer found, and not of the contact's own crystal and face, and the interface energy includes the heat of that reaction, as far as this thin cell and short search let it go"]}, "run_times": ["structure search with the learned potential PET-MAD, 8 runs (164 to 206 atoms): 543 to 1,381 s each on 16 vCPUs (AMD EPYC, Intel Xeon).", "r²SCAN relaxation in our DFT code, 3 runs (205 to 206 atoms): 276 to 598 s each on 60 vCPUs (AMD EPYC, Intel Xeon).", "r²SCAN single point in our DFT code (206 atoms): 977 s on 60 vCPUs (Intel Xeon).", "r²SCAN single point in our DFT code, 3 runs (165 to 206 atoms): 197 to 214 s each on 60 vCPUs (AMD EPYC).", "r²SCAN relaxation in our DFT code (165 atoms): 274 s on 16 vCPUs (Intel Xeon)."]}